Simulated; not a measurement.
{"material": "amorphous Hf₃₉La₃₁Zr₃₀ oxynitride with 38% N", "family": "amorphous high-κ oxides", "design": {"base": "Zr", "second": "La", "second_percent": 31, "third": "Hf", "third_percent": 39, "fourth": null, "fourth_percent": 0, "nitrogen": 38}, "nominal_atomic_percent": {"Hf": 15.29, "La": 12.15, "N": 23.1, "O": 37.69, "Zr": 11.76}, "method": "The learned potential PET-MAD-S 1.6 cooled 6 melts of about 101 atoms (starting temperature 4400 to 4500 K) at 97 to 99 K/ps, with its pressure corrected to DFT's, to 45% of their starting temperature, and then to 300 K in a few ps. r²SCAN+rVV10 then relaxed each glass's atoms and volume at 0 K. Springs kept the hot anions from pairing. So fast a quench leaves more disorder than a real glass has, and the composition may really crystallise or unmix. VASP then calculated the cells in r²SCAN+rVV10 at one k-point, without spin. A cell counts as relaxed if no force is over 0.15 eV/Å. A learned potential proposes how the ions follow a strain or a field, and directions in which it slides are pinned. That can leave one cell's modulus a fifth too high. The moduli are Voigt's averages, an upper bound. Neighbours are counted within 1.32 times the cation's usual distance to its three nearest anions, and their means are over the cations. The mean bond length averages each kind of bond's median. The formation energy is from the elements' crystals and molecules, whose runs had their own cutoff and k-meshes, with no correction. The electrons' responses are plain r²SCAN's. The spectrum is of independent electrons on a finer mesh, with the empty bands raised by HSE06's shift. Tauc's line is fitted where α is 30,000 to 200,000 per cm, and no gap is given where it ends well below the cells' lowest transitions. The index is at 633 nm, from ε∞ in a finite field, with that spectrum's dispersion.", "check_against_measurements": {"summary": "Against measurements on dense films and bulk glasses of oxides and oxynitrides, this method's mean error, and its root-mean-square error in a change, were: density 1% low and 5% (45 cases); Young's modulus 18% low and 21% (29 cases); index 1% high and 3% (34 cases); dielectric constant κ 3% low and 37% (76 cases); Tauc gap 13% low and 23% (31 cases, and 1 with no value). Over amorphous materials of all sorts, they were 1% high and 2% for 50 bond lengths, and 1% high and 13% for 53 coordination numbers. No formation energy or thermal conductivity was compared.", "properties": {"density": {"bar": "met", "least_change_taken_as_resolved": "12%"}, "Young's modulus": {"bar": "missed, with an error in a change of 21% (23% among films), against a bar of 11% and 64% for predicting no change", "least_change_taken_as_resolved": "26%"}, "refractive index": {"bar": "missed, with an error in a change of 4.1% among films, against a bar of 3.5% and 19% for predicting no change", "least_change_taken_as_resolved": "7%"}, "dielectric constant κ": {"bar": "missed, with an error in a change of 37% (45% among films), against a bar of 15% and 90% for predicting no change", "least_change_taken_as_resolved": "57%"}, "Tauc gap": {"bar": "missed, with an error in a change of 23%, against a bar of 9% and 39% for predicting no change", "least_change_taken_as_resolved": "26%"}, "mean bond length": {"bar": "missed, with an error in a change of 2.7% among films, against a bar of 2% and 22% for predicting no change", "least_change_taken_as_resolved": "4%"}, "mean coordination number": {"bar": "missed, with an error in a change of 13% (15% among films), against a bar of 10% and 69% for predicting no change", "least_change_taken_as_resolved": "17%"}}}, "known_limit": "In the comparison with measurements, five of nine films with much La or Zr had a calculated κ of 1.6 to 1.8 times the measured one, though two of LaLuO₃ had a third too little. So a rise in κ that comes from adding either may not be real.", "density_g_per_cm3": {"mean": 7.345, "standard_error": 0.049, "cells": 6}, "youngs_modulus_gpa": {"mean": 114.968, "standard_error": 2.496, "cells": 6}, "refractive_index": {"mean": 2.383, "standard_error": 0.013, "cells": 4}, "static_dielectric_constant": {"mean": 25.369, "standard_error": 1.398, "cells": 4}, "tauc_gap_ev": {"mean": 3.305, "standard_error": 0.077, "cells": 4}, "mean_coordination": {"mean": 5.975, "standard_error": 0.037, "cells": 6}, "mean_bond_length_angstrom": {"mean": 2.259, "standard_error": 0.003, "cells": 6}, "formation_energy_ev_per_atom": {"mean": -2.908, "standard_error": 0.009, "cells": 6}, "reuss_lower_bound_on_youngs_modulus_gpa": 102.765, "neighbours": {"Hf": {"N": {"number": 2.516, "median_distance_angstrom": 2.116}, "O": {"number": 3.14, "median_distance_angstrom": 2.107}}, "La": {"N": {"number": 2.027, "median_distance_angstrom": 2.538}, "O": {"number": 4.649, "median_distance_angstrom": 2.499}}, "N": {"Hf": {"number": 1.671, "median_distance_angstrom": 2.116}, "La": {"number": 1.071, "median_distance_angstrom": 2.538}, "Zr": {"number": 1.314, "median_distance_angstrom": 2.149}}, "O": {"Hf": {"number": 1.275, "median_distance_angstrom": 2.107}, "La": {"number": 1.502, "median_distance_angstrom": 2.499}, "Zr": {"number": 0.952, "median_distance_angstrom": 2.137}}, "Zr": {"N": {"number": 2.592, "median_distance_angstrom": 2.149}, "O": {"number": 3.07, "median_distance_angstrom": 2.137}}}, "spectrum": {"note": "Near and below the gap it includes the defect states that so fast a quench leaves.", "photon_energy_ev": [2.3, 2.8, 3.3, 3.8, 4.3, 4.8, 5.3, 5.8, 6.3], "epsilon_2": [0.0, 0.0, 0.005, 0.551, 1.826, 3.213, 4.347, 4.986, 5.224]}, "notes_on_the_results": {"remarks": ["HSE06's highest filled and lowest empty levels at Γ, which may be a defect's, lie 3.50, 3.61, 3.55, 3.22 eV apart in the cells. It puts the six levels on each side of the gap 0.81 eV further apart, on average, than r²SCAN does.", "Tauc's line is fitted to the cells' mean r²SCAN spectrum of independent electrons, raised by that much, where α is 30,000 to 200,000 cm⁻¹. α first reaches 10,000 cm⁻¹ at 3.60 eV and 100,000 cm⁻¹ at 4.15 eV.", "The cells' own indices are 2.405, 2.405, 2.361, 2.359, and those cells' mean density is 7.315 g/cm³."]}, "run_times": ["melt and quench on the learned potential PET-MAD-S 1.6 (with VASP's single points, to correct its pressure), 6 runs (97 to 102 atoms): 8,054 to 9,071 s each on 4 vCPUs (AMD EPYC).", "r²SCAN+rVV10 relaxation in VASP, 6 runs (97 to 102 atoms): 474 to 3,366 s each on 16 vCPUs (AMD EPYC).", "r²SCAN response to a field in VASP, 4 runs (97 to 102 atoms): 3,848 to 6,515 s each on 16 vCPUs (AMD EPYC).", "r²SCAN+rVV10 force constants in VASP, 4 runs (97 to 102 atoms): 832 to 1,447 s each on 16 vCPUs (AMD EPYC, Intel Xeon).", "r²SCAN+rVV10 elastic constants in VASP, 6 runs (97 to 102 atoms): 1,630 to 5,291 s each on 16 vCPUs (AMD EPYC).", "HSE06 levels in VASP, 4 runs (97 to 102 atoms): 519 to 688 s each on 16 vCPUs (AMD EPYC).", "r²SCAN optical spectrum in VASP, 4 runs (97 to 102 atoms): 978 to 2,301 s each on 16 vCPUs (AMD EPYC)."]}